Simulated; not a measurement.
{"formula": "Fe3Pt12Ga", "space_group": "P4/mmm", "property": "altermagnetism and spin splitting", "method": {"name": "r²SCAN", "program": "dft", "known_error": "Its classing of a given order agreed with a second analysis for all 137 antiferromagnets in our tests, so it is as sure as the calculated order and structure."}, "notes": ["These values belong to the calculated collinear order, which may well not be the real one, and another order would have others.", "The values leave out spin–orbit coupling.", "The remaining notes are on the crystal's structure and ground state.", "r²SCAN puts the magnetic metals Cr, Fe and Co too low in energy beside many of their compounds, so one that has been made can seem unstable, most of all where that element is among its competing phases.", "r²SCAN can give a metal moments that are too large, or that the real one lacks, and can choose the wrong order."], "caution": "The crystal's structure or ground state is in some doubt; see the notes after the results.", "structure": {"cell": {"a": 3.884, "c": 15.621}, "sites": [["Fe", "1a", 0, 0, 0], ["Fe", "2g", 0, 0, 0.2501], ["Pt", "1c", 0.5, 0.5, 0], ["Pt", "1d", 0.5, 0.5, 0.5], ["Pt", "2h", 0.5, 0.5, 0.2492], ["Pt", "4i", 0, 0.5, 0.1245], ["Pt", "4i", 0, 0.5, 0.3731], ["Ga", "1b", 0, 0, 0.5]], "relaxed_in": "r²SCAN", "starting_structure": "a calculated one from the Alexandria database"}, "values": {"is_altermagnet": false, "largest_spin_moment_within_a_sphere_μB": 3.62}, "ground_state": {"method": "r²SCAN", "program": "dft", "energy_above_hull_meV_per_atom": 4, "magnetic_order": "antiferromagnetic"}, "notes_on_the_results": {"notes": ["In the calculated order, spins are opposed in half of the Fe1–Fe1 pairs at 3.88 Å and in half of the Fe2–Fe2 pairs at 3.88 Å. An element's sites are numbered as they come in the structure. The real crystal's pattern can be another.", "It isn't an altermagnet, since a translation takes one spin's atoms to the other's, which makes the two spins' bands the same at every k-point. None of the orders that were searched is one.", "The remaining notes are on the crystal's structure and ground state.", "In its magnetic order, a distortion strains the crystal by up to 0.5%, which is averaged out in the structure that is given."]}}